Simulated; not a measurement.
{"formula": "MgCdO2", "space_group": "Cm", "property": "point defect", "of": {"defect": "Pr on Cd's site", "site": ["Cd", "2a", 0.5074, 0, 0.5137]}, "method": {"name": "HSE06 supercell at one k-point, with the atoms held where r²SCAN left them after a search in PBEsol, and corrected for its size, with the 4f electrons of Pr held in the core, as many as Pr³⁺ has", "program": "VASP 6.6.1, with our DFT code for the band gap and the permittivities, and pydefect 0.10.1 for the correction", "known_error": "This sort of defect wasn't checked systematically, but donors' levels deeper than 0.1 eV were 0.3 eV from measured ones on average, and anion vacancies' 0.5 eV; any level at which the 4f shell of Pr gains or loses an electron is missing, and so is any charge that needs one."}, "notes": ["Charges from +1 to −1 were calculated, in a supercell of 72 atoms whose images lie 10.1 Å apart. There, at one mean-value k-point, away from Γ, VASP relaxed eleven defect structures with PBEsol, and then, with r²SCAN, the best at each charge that the defect held. A relaxation stops, often at its first step in the second functional, once it is predicted to gain under 4 meV more in the first or 8 meV in the second, and that gain is counted. One that runs out of steps may have up to 50 meV left. The size correction (after Kumagai and Oba) uses a static permittivity of 7.3 to 8.1 by axis. Of two sites it is on the one that is lowest at a charge of +1, by 0.04 eV in PBEsol. Its other charges were started only there, and on another site its levels may differ.", "Only the nearest neighbours are listed, so longer bonds may be left out.", "The remaining notes are on the crystal's structure and ground state.", "The gap of an oxide of Zn, Cd, In or tetravalent Sn in r²SCAN is often half the real one."], "caution": "Some of these results are doubtful; see the notes after them.", "structure": {"cell": {"a": 11.229, "b": 3.363, "c": 5.952, "beta": 99.67}, "sites": [["Mg", "2a", 0, 0, 0], ["Mg", "2a", 0.2581, 0, 0.7583], ["Cd", "2a", 0.5074, 0, 0.5137], ["Cd", "2a", 0.7488, 0, 0.2342], ["O", "2a", 0.0811, 0, 0.7308], ["O", "2a", 0.3088, 0, 0.4593], ["O", "2a", 0.549, 0, 0.1668], ["O", "2a", 0.8222, 0, 0.9148]], "relaxed_in": "r²SCAN", "starting_structure": "a calculated one from the Alexandria database"}, "values": {"host_band_gap_eV": 2.42, "stable_charges": [1, 0], "transition_levels": [{"charges": "+1/0", "above_valence_band_eV": 2.36, "below_conduction_band_eV": 0.06, "kind": "shallow donor"}]}, "ground_state": {"method": "r²SCAN", "program": "our DFT code", "energy_above_hull_meV_per_atom": 121, "magnetic_order": "none"}, "notes_on_the_results": {"notes": ["VASP then ran HSE06 on two of the defect's structures and on the perfect cell, with the atoms held. Those are the states that were stable in r²SCAN or might become so, and the hybrid hasn't tested any other charge. The valence-band top is the perfect cell's highest level, moved by r²SCAN's step from its k-point to the true top, and the gap of 2.4 eV is HSE06's by our DFT code.", "As the Fermi level rises through the gap, the defect's charge goes from +1 to 0. (+1/0) is shallow: no deeper state of its electron was found, and a hydrogen-like model with a calculated band mass of 0.27 free-electron masses binds it by roughly 0.062 eV. No negative state was found to be stable in the gap.", "Counting from the valence-band top, the study from r²SCAN's energies, in the same gap, has (+1/0) shallow, about 0.062 eV from the conduction-band bottom by a hydrogen-like model.", "At a charge of +1, it has 4 O at 2.26 Å, where Cd had 4 O at 2.20 Å.", "In HSE06 some of the charge is in a band at a charge of 0, so that state is left out.", "The 4f electrons of Pr are held in the core, so any band edge, level or trapping that they would bring is left out. At a charge of −1 the extra electrons spread widely from each of the search's usual starting structures that settled in PBEsol, whose conduction band lies too low. So four distorted starting structures were relaxed again at a k-point where that band lies 0.63 eV higher. None gave a settled structure with those electrons localised in the gap. A DX centre isn't ruled out.", "These further numbers aren't settled. A state at a charge of 0 isn't counted, since some of the charge is in a band. If it is counted, then by HSE06's own states, at +1 and 0, (+1/0) lies 0.66 eV inside the conduction band. The energy of so spread an electron depends on the cell. At its one k-point, the perfect crystal's lowest empty level lies 0.98 eV above the conduction-band bottom, and the electron gains up to 0.13 eV by exchange with itself.", "A shallow level's depth isn't the hybrid's own, since the model takes its mass and permittivity from the study in r²SCAN. HSE06 often makes so wide a gap too narrow, by a few tenths of an eV or, in the widest, by over 2 eV, so levels may lie further from one edge or both than is given, and one just inside the true gap may be missed.", "The remaining notes are on the crystal's structure and ground state.", "Another structure of this formula, one from OQMD in space group R-3m, lies 62 meV per atom below the crystal."]}, "run_times": {"this_property": ["Our DFT code, r²SCAN single point (8 atoms, 80 k-points): 5 s on 4 vCPUs (AMD EPYC).", "Our DFT code, HSE06 single point (8 atoms, 128 k-points): 41 s on 16 vCPUs (AMD EPYC).", "Our DFT code, r²SCAN single point with band energies (8 atoms, 225 k-points, bands at 4 k-points): 7 s on 4 vCPUs (AMD EPYC).", "Our DFT code, r²SCAN DFPT Γ-point phonons, permittivity and Born charges with their ground state (8 atoms, 216 k-points, further k-points of its own for the field's response): 83 s on 16 vCPUs (AMD EPYC).", "pydefect, finite-size charge corrections, 11 runs: 2 to 3 s each on 4 vCPUs (AMD EPYC), summing to 29 s.", "Its runs, timed or not, include those on the perfect crystal, and the semilocal search for the defect's structures."]}}